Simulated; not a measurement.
{"formula": "K3Ba2CeO6", "space_group": "C2/m", "property": "Bader charges", "method": {"name": "r²SCAN, with Bader's analysis of the density", "program": "our DFT code", "known_error": "In our tests on over 100 crystals, our DFT code's and VASP's mean charges of an element differed by 0.01 e in the median, and by about 0.3 e at most, in perchlorates, where our DFT code's match a calculation with all the electrons."}, "notes": ["A Bader charge is not an oxidation state: in a salt it's usually smaller, and in an alloy it also counts how the atoms share the space.", "Our own script averages the atoms' charges, and gives any maximum of the density on a bond between two like atoms of a non-metal or metalloid to those atoms.", "Electrons between the atoms, as in an electride, count as an atom's unless the density has a maximum there.", "The remaining notes are on the crystal's structure and ground state.", "r²SCAN leaves the 4f electron of trivalent Ce at the Fermi level, which can make an insulator a metal. A partly filled 4f shell has several states in r²SCAN, and a calculation can end in one that is up to 0.1 eV per atom above the lowest.", "Without a U, r²SCAN can turn an insulating oxide or halide with moments into a metal.", "r²SCAN can give a metal moments that are too large, or that the real one lacks, and can choose the wrong order."], "caution": "The crystal's structure or ground state is in some doubt; see the notes after the results.", "values": {"mean_charges_e": {"K": 0.82, "Ba": 1.51, "Ce": 2.26, "O": -1.29}, "mean_basin_volumes_Å3": {"K": 20.6, "Ba": 24.9, "Ce": 16.1, "O": 17.8}}, "structure": {"cell": {"a": 6.616, "b": 11.39, "c": 6.615, "beta": 110.06}, "sites": [["K", "2a", 0, 0, 0], ["K", "4g", 0, 0.3403, 0], ["Ba", "4h", 0, 0.1665, 0.5], ["Ce", "2d", 0, 0.5, 0.5], ["O", "4i", 0.2752, 0, 0.6984], ["O", "8j", 0.2098, 0.357, 0.7039]], "relaxed_in": "r²SCAN", "starting_structure": "a calculated one from the Alexandria database"}, "ground_state": {"method": "r²SCAN", "program": "our DFT code", "energy_above_hull_meV_per_atom": 55, "magnetic_order": "ferromagnetic", "kind_of_order_is_decided_in_this_method": false}, "notes_on_the_results": {"notes": ["The remaining notes are on the crystal's structure and ground state.", "The magnetic order is undecided, since the lowest states are too close to rank with confidence.", "The ground state's Fermi level lies about 0.1 eV below a gap of about 2.6 eV, with 1 hole between them for every 12 atoms."]}, "run_times": {"this_property": ["Our DFT code, r²SCAN single point with Bader charges (12 atoms, 8×8×8 k-mesh, spin-polarised): 81 s on 16 vCPUs (Intel Xeon)."]}}